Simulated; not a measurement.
{"formula": "Ca(BH4)2", "space_group": "Fddd", "property": "Seebeck coefficient against doping and temperature", "of": {"carriers": "holes"}, "method": {"name": "Boltzmann equation at a constant relaxation time, on HSE06's bands with spin–orbit coupling, as our own script fitted them to its levels and r²SCAN's", "program": "The DFT code and BoltzTraP2 26.3.1", "known_error": "In our only tests with gaps over 1 eV in r²SCAN, on three oxides and TiCoSb, whose gaps reach 2.2 eV, it fell short of all 14 measured coefficients, typically by a third."}, "notes": ["BoltzTraP2 interpolated the bands from 134 k-points that symmetry leaves distinct, and misses further points near the edges by about 2 meV.", "Each mass is that of one parabolic band with as many holes and the same conductivity or Seebeck coefficient.", "The values without an axis are for grains of all orientations side by side.", "While one sign of carrier conducts, the coefficient depends on how the relaxation time changes with energy, and not on its length. The second set of values has scattering in proportion to the density of states, which in doped crystals missed measurements by more, nearly always falling short, and sometimes had the wrong sign.", "Doping only moves the Fermi level in the static crystal's bands, which is crude at 10²¹ per cm³. Phonon drag and polarons are left out, and whether the crystal can be so doped or so heated isn't calculated.", "The remaining notes are on the crystal's structure and ground state.", "The gap in r²SCAN is typically 20 to 30% too narrow, by our tests."], "caution": "Some of these results are doubtful; see the notes after them.", "structure": {"origin_choice": 2, "cell": {"a": 7.351, "b": 8.746, "c": 12.969}, "sites": [["Ca", "8a", 0.125, 0.125, 0.125], ["B", "16g", 0.125, 0.125, 0.3487], ["H", "32h", 0.0119, 0.3719, 0.205], ["H", "32h", 0.1108, 0.0126, 0.4031]], "relaxed_in": "r²SCAN", "starting_structure": "a calculated one from the Materials Project"}, "values": {"net_doping_per_cm3": [1e+18, 1e+19, 1e+20, 1e+21], "seebeck_coefficient_microvolt_per_K": {"300 K": [598, 402, 226, 90], "600 K": [722, 524, 329, 154], "900 K": [779, 581, 384, 195]}, "seebeck_coefficient_with_scattering_by_density_of_states_microvolt_per_K": {"300 K": [468, 274, 112, 39], "600 K": [611, 413, 225, 78], "900 K": [687, 489, 294, 120]}, "seebeck_coefficient_by_axis_microvolt_per_K": {"a": {"300 K": [591, 396, 221, 85], "600 K": [714, 516, 322, 147], "900 K": [771, 573, 376, 187]}, "b": {"300 K": [598, 402, 227, 95], "600 K": [727, 529, 335, 160], "900 K": [787, 589, 392, 203]}, "c": {"300 K": [605, 410, 231, 91], "600 K": [726, 528, 333, 157], "900 K": [782, 584, 387, 197]}}, "conductivity_over_relaxation_time_1e18_per_ohm_m_s": {"300 K": [0.022, 0.21, 2.0, 17], "600 K": [0.017, 0.17, 1.6, 14], "900 K": [0.013, 0.13, 1.3, 11]}, "conductivity_over_relaxation_time_by_axis_1e18_per_ohm_m_s": {"a": {"300 K": [0.027, 0.27, 2.5, 20], "600 K": [0.02, 0.2, 1.9, 16], "900 K": [0.015, 0.15, 1.5, 13]}, "b": {"300 K": [0.014, 0.13, 1.3, 11], "600 K": [0.011, 0.11, 1.0, 9.3], "900 K": [0.0086, 0.086, 0.85, 7.7]}, "c": {"300 K": [0.024, 0.24, 2.3, 19], "600 K": [0.019, 0.19, 1.9, 17], "900 K": [0.015, 0.15, 1.5, 14]}}, "fermi_level_below_the_valence_band_top_eV": {"300 K": [-0.1, -0.04, 0.03, 0.13], "600 K": [-0.29, -0.17, -0.04, 0.1], "900 K": [-0.5, -0.32, -0.14, 0.05]}, "conductivity_mass_in_electron_masses": {"300 K": [1.3, 1.3, 1.4, 1.7], "600 K": [1.7, 1.7, 1.7, 2.0], "900 K": [2.2, 2.2, 2.2, 2.5]}, "seebeck_mass_in_electron_masses": {"300 K": [2.2, 2.3, 2.6, 3.2], "600 K": [2.9, 2.9, 3.0, 3.2], "900 K": [3.0, 3.0, 3.0, 3.1]}, "highest_power_factor_over_relaxation_time_1e10_W_per_m_K2_s": {"300 K": 14, "600 K": 33, "900 K": 43}, "doping_at_that_power_factor_per_cm3": {"300 K": 5e+20, "600 K": 1e+21, "900 K": 1e+21}, "seebeck_coefficient_at_that_power_factor_microvolt_per_K": {"300 K": 124, "600 K": 156, "900 K": 195}, "gap_of_these_bands_eV": 6.29}, "ground_state": {"method": "r²SCAN", "program": "dft", "energy_above_hull_meV_per_atom": 0, "magnetic_order": "none"}, "notes_on_the_results": {"notes": ["The bands are r²SCAN's, corrected by a fit to HSE06's own levels at 59 k-points. Near the edges the fit misses a point that is left out of it by about 3 meV, on average.", "The bands have a gap of 6.29 eV, against a gap of 5.38 eV in r²SCAN with spin–orbit coupling.", "Within 0.3 eV of their top, the valence bands have maxima at Γ (one valley), at the zone-boundary point k = (1, 0, 0) (one valley, shared by 2 bands, 0.04 eV lower) and at a point near k = (0.22, 0, 0) (2 valleys, 0.28 eV lower). Here k is in the reciprocal axes of the conventional cell. Valleys with a barrier of under 15 meV between them count as one.", "The highest power factor is sought among the dopings of 10¹⁷ to 10²¹ per cm³ that give the coefficient the carriers' own sign, and leave the Fermi level within 0.5 eV of the gap. At 900 K it is still rising at one of those limits.", "The remaining notes are on the crystal's structure and ground state.", "The crystal's relaxation began in space group Fdd2 with 22 atoms in the primitive cell, and ended within 0.03 Å of the higher symmetry of space group Fddd."]}, "run_times": {"this_property": ["r²SCAN+SOC single point with band energies, 4 runs (22 atoms, 45 k-points): from 8 s (bands at 35 k-points) to 27 s (bands at 40 k-points) on 16 vCPUs, summing to 65 s.", "Gaussian-process model of a hybrid's correction to the bands, 3 runs: 2 s each on 4 vCPUs (AMD EPYC), summing to 6 s.", "HSE06+SOC single point with band energies, 2 runs (22 atoms, 32 k-points, light settings): 75 s (bands at 28 k-points) and 2.7 min (bands at 20 k-points) on 16 vCPUs.", "BoltzTraP2, band interpolation and Boltzmann transport (22 atoms, 11 bands, 134 irreducible k-points): 10 s on 4 vCPUs (AMD EPYC).", "BoltzTraP2, band interpolation and search for valleys (22 atoms, 11 bands, 134 irreducible k-points): 3 s on 4 vCPUs (AMD EPYC).", "Together these used 82 vCPU-minutes."]}}